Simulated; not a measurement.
{"formula": "Sb2OS2", "space_group": "Cmc2_1", "property": "relaxed structure and formation energy", "method": {"name": "r²SCAN+rVV10", "program": "our DFT code", "known_error": "On layered crystals in our tests, it missed measured formation enthalpies by 0.08 eV per atom and volumes by 1.9% on average. Its competing phases and elements may have used any of our builds. Put on one zero, their energies agreed within 0.13 meV per atom in nine of ten, but about one magnetic run in fifty ended in another state."}, "notes": ["A learned potential took the relaxation's first steps, and DFT finished it. No distortion of lower symmetry was looked for, except any that an order of spins or orbitals brings, so the crystal may be unstable against one.", "The values with spin–orbit coupling rest on a further run, with no atom moved. All the others leave it out. In our tests on six compounds, our DFT code and VASP differed by 0.01 eV per atom on average in the coupling's effect on the formation energy.", "The hull is built from a list of measured and predicted phases of these elements, in the same method. Most of those were relaxed by a learned potential and then loosely by DFT, which in a few left the potential's cell as it was.", "A label such as Sb1 counts that element's sites, in the structure's order.", "The formation energy is relative to rhombohedral Sb, O₂ molecules and orthorhombic S₈.", "Without spin–orbit coupling, a narrow gap in r²SCAN+rVV10 of a compound of Sb, Te, Hg or Tl can be too wide as well as too narrow."], "structure": {"cell": {"a": 3.825, "b": 15.995, "c": 6.991}, "sites": [["Sb", "4a", 0, 0.0709, 0], ["Sb", "4a", 0, 0.3425, 0.1204], ["O", "4a", 0, 0.1052, 0.7084], ["S", "4a", 0, 0.3073, 0.4821], ["S", "4a", 0, 0.4695, 0.8745]], "relaxed_in": "r²SCAN+rVV10", "before_relaxation": {"source": "a calculated one from the Alexandria database", "space_group": "Cmc2_1", "cell": {"a": 3.854, "b": 15.567, "c": 7.351}, "sites": [["Sb", "4a", 0, 0.0667, 0], ["Sb", "4a", 0, 0.3369, 0.1404], ["O", "4a", 0, 0.1045, 0.7223], ["S", "4a", 0, 0.3022, 0.4903], ["S", "4a", 0, 0.4637, 0.8795]]}}, "values": {"formation_energy_eV_per_atom": -0.599, "energy_above_hull_meV_per_atom": 102, "cohesive_energy_eV_per_atom": 3.52, "band_gap_eV": 0.73, "gap_is_direct": true, "least_direct_gap_eV": 0.73, "density_g_per_cm3": 5.03, "volume_Å3_per_atom": 21.39, "magnetic_order": "none", "formation_energy_with_spin_orbit_eV_per_atom": -0.586, "band_gap_with_spin_orbit_eV": 0.7, "least_direct_gap_with_spin_orbit_eV": 0.7, "dimensions_of_bonding": 2, "is_polar": true, "nearest_neighbours_Å": {"Sb–O": 2.11, "Sb–S": 2.59}, "neighbours": {"Sb1": "1 O at 2.11 Å and 6 S (2 at 2.66, 2 at 2.73 and 2 at 3.31 Å) [1 more O at 3.17 Å]", "Sb2": "2 O at 2.18 Å (123° apart) and 4 S (1 at 2.59, 1 at 2.66 and 2 at 3.21 Å) [1 more S at 3.49 Å]", "O": "3 Sb (1 at 2.11 and 2 at 2.18 Å)", "S1": "5 Sb (1 at 2.59, 2 at 2.73 and 2 at 3.21 Å)", "S2": "5 Sb (3 at 2.66 and 2 at 3.31 Å)"}, "shortest_distances_of_other_pairs_Å": {"Sb–Sb": 3.55}, "lowest_mixture_of_other_formulas": [{"formula": "Sb2S3", "space_group": "Pnma", "share_of_atoms": 0.667, "formation_energy_eV_per_atom": -0.319, "structure_is_from": "the Materials Project"}, {"formula": "Sb2O3", "space_group": "Pccn", "share_of_atoms": 0.333, "formation_energy_eV_per_atom": -1.449, "structure_is_from": "the Materials Project"}], "energy_above_that_mixture_meV_per_atom": 97}, "measured": ["Measured on Sb2S2O (kermesite, P-1): density 4.5 g/cm³.", "Measured on Sb2S2O (kermesite, P-1): density 4.68 g/cm³ (specific gravity).", "Measured on Sb2S2O (P-1): volume 22.01 Å³/atom (diffraction).", "Measured on Sb2S2O (P-1): volume 21.36 Å³/atom (diffraction)."], "notes_on_the_results": {"notes": ["Through its 1 O and 6 S, Sb1 shares faces with 2 Sb, edges with 5 Sb, and corners with 10 Sb. Through its 2 O and 4 S, Sb2 shares edges with 5 Sb, and corners with 10 Sb (Sb–S–Sb 105 to 159°).", "The strongest bonds, judged by their lengths, form layers, and the shortest contact between those is Sb–S at 3.21 Å.", "The crystal lies 102 meV per atom above another structure of this formula, a measured one (COD 9009342) in space group P-1. That structure has a formation energy of −0.700 eV per atom and 22.3 Å³ per atom, and is listed with 20 atoms in its primitive cell. On its own mesh of k-points, that structure's gap is 1.6 eV in r²SCAN+rVV10.", "The Sb₂O₃ in the mixture lies 4 meV per atom below its usual form, which is in space group Fd-3m (COD 9007609).", "No moments survive from a start with parallel spins.", "The band gap is direct, at the zone-boundary point k = (0, 1, 0). Here k is in the reciprocal axes of the conventional cell."]}, "run_times": {"relaxation_and_ground_state": ["The learned potential PET-MAD, first guess at the structure, which DFT may not use (10 atoms): 13 s on 4 vCPUs (AMD EPYC).", "Our DFT code, r²SCAN+rVV10 single point, 2 runs (10 atoms): 11 s (60 k-points) and 21 s (48 k-points, spin-polarised) on 4 vCPUs (Intel Xeon).", "Our DFT code, r²SCAN+rVV10 relaxation, 2 runs (10 atoms): 13 s (80 k-points, 12 steps) and 14 s (200 k-points, 2 steps) on 16 vCPUs (Intel Xeon).", "Our DFT code, r²SCAN+rVV10 single point with band energies (10 atoms, 144 k-points, bands at 142 k-points): 16 s on 16 vCPUs (Intel Xeon).", "Our DFT code, r²SCAN+rVV10 single point with band energies (10 atoms, 144 k-points, bands at 12 k-points): 14 s on 4 vCPUs (Intel Xeon).", "Our DFT code, r²SCAN+rVV10+SOC single point with band energies (10 atoms, 60 k-points, bands at 10 k-points): 10 s on 16 vCPUs (Intel Xeon).", "Together these used 18 vCPU-minutes."]}}